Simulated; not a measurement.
{"formula": "CrMnRu4", "space_group": "Amm2", "property": "Mössbauer parameters", "of": {"nucleus": "99Ru"}, "method": {"name": "r²SCAN", "program": "dft", "known_error": "In our tests its isomer shifts missed 11 measured ones by 0.06 mm/s on average, of a range of 1.9."}, "notes": ["The parameters are for atoms at rest. Velocities are for the γ ray of 89.4 keV. The coupling is eQVzz, for the excited level's tabulated quadrupole moment Q of +231 mb (Stone, IAEA, INDC(NDS)-0833, 2021). A site's number counts its element's sites in the structure's order.", "The hyperfine field rests on the calculated magnetic order, leaves out its orbital and dipolar parts, which can be as large, and isn't given as a value. In our tests on two oxides, with parallel spins, it was 0.9 and 2.9 times the measured one.", "The isomer shift is against Ru metal, from the density at the nucleus by a straight line that is fitted to the measured shifts of 11 sites. Four of those are complex ions, which we calculated in salts of our own choice. We haven't compared this nucleus's calculated couplings with measured ones.", "The gradients are those of the magnetic state, whose order, uneven filling of the orbitals or slight distortion can give a site a gradient or an asymmetry that the structure's symmetry forbids.", "The remaining notes are on the crystal's structure and ground state.", "r²SCAN puts the magnetic metals Cr, Fe and Co too low in energy beside many of their compounds, so one that has been made can seem unstable, most of all where that element is among its competing phases.", "r²SCAN can give a metal moments that are too large, or that the real one lacks, and can choose the wrong order."], "values": {"sites": {"Ru1": {"isomer_shift_mm_per_s": 0.07, "quadrupole_coupling_mm_per_s": -0.11, "Vzz_1e21_V_per_m2": -1.44, "asymmetry": 0.35, "Vzz_axis": "towards a neighbouring Ru", "contact_hyperfine_field_T": null}, "Ru2": {"isomer_shift_mm_per_s": 0.02, "quadrupole_coupling_mm_per_s": -0.14, "Vzz_1e21_V_per_m2": -1.79, "asymmetry": 0.65, "Vzz_axis": "towards a neighbouring Ru", "contact_hyperfine_field_T": null}, "Ru3": {"isomer_shift_mm_per_s": 0.03, "quadrupole_coupling_mm_per_s": 0.14, "Vzz_1e21_V_per_m2": 1.87, "asymmetry": 0.21, "Vzz_axis": "at 68° to its shortest bond (to Cr)", "contact_hyperfine_field_T": null}, "Ru4": {"isomer_shift_mm_per_s": 0.06, "quadrupole_coupling_mm_per_s": 0.17, "Vzz_1e21_V_per_m2": 2.22, "asymmetry": 0.18, "Vzz_axis": "at 27° to its shortest bond (to Ru)", "contact_hyperfine_field_T": null}}, "mean_isomer_shift_mm_per_s": 0.04}, "structure": {"cell": {"a": 4.255, "b": 2.72, "c": 13.856}, "sites": [["Cr", "2a", 0, 0, 0], ["Mn", "2b", 0.5, 0, 0.2169], ["Ru", "2a", 0, 0, 0.3311], ["Ru", "2a", 0, 0, 0.6693], ["Ru", "2b", 0.5, 0, 0.5491], ["Ru", "2b", 0.5, 0, 0.8876]], "relaxed_in": "r²SCAN", "starting_structure": "a calculated one from the Alexandria database"}, "ground_state": {"method": "r²SCAN", "program": "dft", "energy_above_hull_meV_per_atom": 90, "magnetic_order": "antiferromagnetic"}, "notes_on_the_results": {"notes": ["At Ru1 the calculation gives a contact hyperfine field of size 1.6 T.", "At Ru2 the calculation gives a contact hyperfine field of size 2.1 T.", "At Ru3 the calculation gives a contact hyperfine field of size 2.7 T.", "At Ru4 the calculation gives a contact hyperfine field of size 1.3 T.", "By Löwdin's projections, Ru2's d orbitals hold 7.35 electrons, and dxy + dx²−y² − (dxz + dyz)/2 − dz² is −0.01, with z along the axis of Vzz; Ru3's d orbitals hold 7.32 electrons, and dxy + dx²−y² − (dxz + dyz)/2 − dz² is +0.08, with z along the axis of Vzz; Ru4's d orbitals hold 7.26 electrons, and dxy + dx²−y² − (dxz + dyz)/2 − dz² is −0.07, with z along the axis of Vzz. These counts move charge from anions to cations, so they compare only between sites with like neighbours, and to about 0.03 electron. A positive imbalance makes Vzz more positive, but uneven p orbitals, which aren't counted, often outweigh it."]}, "run_times": {"this_property": ["r²SCAN single point with electric field gradients, 2 runs (12 atoms, spin-polarised): 1.9 min (594 k-points) and 4.1 min (1,248 k-points) on 16 vCPUs (AMD EPYC).", "r²SCAN single point (12 atoms, 594 k-points, spin-polarised): 2.2 min on 16 vCPUs (AMD EPYC).", "Together these used 2.2 vCPU-hours."]}}